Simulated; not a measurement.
{"formula": "ZnS2", "space_group": "Pa-3", "property": "relaxed structure and ground state", "method": {"name": "r²SCAN-L", "program": "VASP 6.6.1", "in_general": "The crystal is relaxed with density functional theory in VASP, a plane-wave PAW code, using r²SCAN-L, a meta-GGA functional that takes the density's Laplacian in place of the orbitals' kinetic energy, with spin. DFT starts from a learned potential's guess (PET-MAD or PET-OMat) where that lies near the starting structure, and from the starting structure too where the guess goes far. A few collinear magnetic orders are tried wherever a moment survives, and the relaxation keeps the starting symmetry unless such an order lowers it. All this is at 0 K, for perfectly ordered crystals, without zero-point energy, spin–orbit coupling, a Hubbard U or long-range dispersion forces. VASP gives the energies, forces and stresses, and our own optimiser moves the atoms and the cell, with the stress corrected for the finite cutoff. With moments it converges badly in VASP at these settings. In our tests on 16 small magnets a tenth of its runs failed, and only four crystals had a result after four or more hours on 16 CPUs. Four elements that it doesn't take here converged in it to energies that seem too low by over 0.1 eV per atom, and a compound could do the same.", "caveats": ["In our tests this functional took one or more elements, which it isn't run on, to energies that seem too low by over 0.1 eV per atom. A compound could do the same."]}, "structure": {"cell": {"a": 5.957}, "sites": [["Zn", "4a", 0, 0, 0], ["S", "8c", 0.3992, 0.3992, 0.3992]], "relaxed_in": "r²SCAN-L", "starting_structure": "a calculated one from the Materials Project", "before_relaxation": {"space_group": "Pa-3", "cell": {"a": 5.945}, "sites": [["Zn", "4a", 0, 0, 0], ["S", "8c", 0.3998, 0.3998, 0.3998]]}}, "values": {"volume_Å3_per_atom": 17.62, "density_g_per_cm3": 4.07, "formation_energy_eV_per_atom": -0.484, "band_gap_eV": 1.64, "least_direct_gap_eV": 1.85, "magnetic_order": "none"}, "notes_on_the_results": {"notes": ["Relaxed ZnS₂: space group Pa-3, 12 atoms in the primitive cell, 17.62 Å³ per atom, 4.07 g/cm³", "Neighbours: Zn has 6 S at 2.53 Å [ZnS₆ octahedron, angles 87 to 93°]. S has 1 S at 2.08 Å and 3 Zn at 2.53 Å.", "Formation energy: −0.484 eV per atom, from hcp Zn (space group P6_3/mmc) and orthorhombic S₈ (space group Fddd).", "Magnetism: no moments survive from a start with parallel spins.", "Band gap (r²SCAN-L): 1.64 eV, indirect, from Γ to a point near k = (0.23, 0.23, 0.23). The least direct gap is 1.85 eV, at Γ. Here k is in the reciprocal axes of the conventional cell."]}, "run_times": {"this_calculation": ["VASP, r²SCAN-L single point, 2 runs (12 atoms): 1.8 min (5×5×5 k-mesh) and 1.9 min (3×3×3 k-mesh, spin-polarised, light settings) on 4 vCPUs (AMD EPYC).", "The learned potential PET-OMat, finite-difference Hessian to precondition DFT's relaxation (12 atoms): 11 s on 4 vCPUs (AMD EPYC).", "VASP, r²SCAN-L relaxation (12 atoms, 3×3×3 k-mesh, 3 steps): 2.7 min on 4 vCPUs (AMD EPYC).", "VASP, r²SCAN-L single point with band energies (12 atoms, 54 k-points, bands at 41 k-points): 4.5 min on 4 vCPUs (AMD EPYC).", "Together these used 45 vCPU-minutes."]}}